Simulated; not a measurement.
{"formula": "NaCuF3", "space_group": "P2_1/c", "property": "surface energy and band edges", "of": {"face": "(1 1 1)", "termination": "2 F, with F at 0.11 Å beneath it as cut"}, "method": {"name": "r²SCAN on a slab, with HSE06 for the band edges that are marked so", "program": "dft", "known_error": "Magnets with a gap are untested, and on ten faces of other crystals ionisation energies were on average 0.8 eV too low in r²SCAN and 0.4 eV off in HSE06, and up to 1.7 and 1.1 too low."}, "notes": ["The slab was started in the crystal's magnetic order, and no other was tried at the face.", "The moments are sizes, for each element's outermost atoms, however deep those lie. Each is within a sphere whose radius is about 0.4 of its atom's shortest bond, so a change in that bond at the face changes the value by that alone.", "The cut breaks 14.4 Na–F (2.32 to 3.03 Å) and 9.6 Cu–F (2.08 to 2.30 Å) bonds per nm², for the two new faces together.", "The slab's atoms weren't shaken in DFT, so any distortion that orders the orbitals at the face may have been missed. In our tests with a U on six faces whose ions have a choice of orbitals, shaking lowered two surface energies, by 12 and 23%.", "The slab is bare and stoichiometric. A learned potential (PET-OMat) chose its cut and starting positions, from which r²SCAN relaxed it, with its middle held. A reconstruction may have been missed.", "The remaining notes are on the crystal's structure and ground state.", "r²SCAN can choose the wrong magnetic order, or give one to a crystal that really has none."], "caution": "The crystal's structure or ground state is in some doubt; see the notes after the results.", "values": {"surface_energy_J_per_m2": 0.37, "ionisation_energy_eV": 6.29, "electron_affinity_eV": 5.3, "ionisation_energy_hse06_eV": 8.07, "electron_affinity_hse06_eV": 3.95, "gap_at_face_eV": 0.98, "tensile_surface_stress_averaged_over_directions_N_per_m": 0.8, "outer_atoms_move_out_from_slab_middle_A": {"F": {"least": -0.16, "greatest": 0.01}}, "moment_within_spheres_of_topmost_atoms_μB": {"Cu": 0.71}, "their_moment_within_spheres_in_the_crystal_μB": {"Cu": 0.73}}, "structure": {"cell": {"a": 5.319, "b": 5.525, "c": 9.337, "beta": 121.98}, "sites": [["Na", "4e", 0.2164, 0.0626, 0.7388], ["Cu", "2a", 0, 0, 0], ["Cu", "2d", 0.5, 0, 0.5], ["F", "4e", 0.1378, 0.2098, 0.4502], ["F", "4e", 0.2183, 0.6898, 0.4321], ["F", "4e", 0.3873, 0.0421, 0.2755]], "relaxed_in": "r²SCAN", "starting_structure": "a calculated one from the Materials Project", "slab": {"atoms": 120, "thickness_A": 16.8, "surface_cell": {"a": 7.67, "b": 10.85, "gamma": 92.9}}}, "ground_state": {"method": "r²SCAN", "program": "dft", "energy_above_hull_meV_per_atom": 0, "magnetic_order": "antiferromagnetic"}, "notes_on_the_results": {"notes": ["The remaining notes are on the crystal's structure and ground state.", "Without a U, the gap in r²SCAN of a compound with moments on an open d shell can be several times too narrow."]}, "run_times": {"this_property": ["The learned potential PET-OMat, first guess at the structure, which DFT may not use (20 atoms): 7 s on 4 vCPUs (Intel Xeon).", "The learned potential PET-OMat, screening and relaxations of candidate slabs, 3 runs (at most 96 atoms): from 86 s (1 face) to 4.5 min (14 faces) on 16 vCPUs, summing to 7.6 min.", "r²SCAN relaxation in a fixed cell, 9 runs (spin-polarised, cell with vacuum): from 54 s (40 atoms, 15 k-points, 6 steps) to 7.1 min (60 atoms, 49 k-points, 5 steps) on 16 vCPUs (AMD EPYC), summing to 23 min.", "r²SCAN single point, 17 runs (spin-polarised): from 18 s (20 atoms, 144 k-points) to 17 min (60 atoms, 110 k-points, cell with vacuum) on 16 vCPUs, summing to 41 min.", "r²SCAN single point with band energies, 6 runs (spin-polarised): from 15 s (20 atoms, 90 k-points, bands at 1 k-point) to 9.4 min (60 atoms, 110 k-points, bands at 38 k-points, cell with vacuum) on 16 vCPUs, summing to 22 min.", "HSE06 single point with band energies (20 atoms, 36 k-points, bands at 1 k-point, spin-polarised): 43 s on 16 vCPUs (AMD EPYC).", "HSE06 single point, 4 runs (spin-polarised, cell with vacuum): from 3.2 min (40 atoms, 12 k-points) to 18 min (80 atoms, 6 k-points) on 16 vCPUs, summing to 30 min.", "Together these used 33 vCPU-hours.", "These runs were for 4 cuts of its faces together."]}}